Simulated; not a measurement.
{"formula": "PrAlO3", "space_group": "R-3c", "property": "cell", "units": {"volume": "Å³ per atom", "a": "Å", "c": "Å"}, "notes": ["A calculated cell leaves out zero-point and thermal expansion, unless its method names them.", "The starting structure is a calculated one from the Materials Project, with 10 atoms in the primitive cell.", "Our PAW files hold the 4f electrons of Pr in the core, as those of a trivalent ion, so its 4f moments and levels are left out unless a method treats that shell by name.", "A method without structure_from relaxed the crystal itself. Its time sums all of its runs on this crystal, with any search of magnetic orders. A method with structure_from starts from that ground state, whose runs its time leaves out, and so does one with relaxed_again_from, which then relaxes the crystal by its own method. Runs on elements and free atoms, which many crystals share, are mostly left out too. Machines differ, so like runs' times can differ severalfold. K-points are counted before symmetry."], "calculated": {"the local density approximation": [{"method": "LDA", "program": "our DFT code", "values": {"volume": 10.38, "a": 5.294, "c": 12.827}, "vCPU_hours": 0.013, "longest_run": "Our DFT code, LDA relaxation (10 atoms, 108 k-points, 6 steps): 5 s on 4 vCPUs (AMD EPYC)"}], "GGAs": [{"method": "AM05", "program": "VASP 6.6.1", "values": {"volume": 10.67, "a": 5.345, "c": 12.941}}, {"method": "BLYP", "program": "our DFT code", "values": {"volume": 11.34, "a": 5.454, "c": 13.211}, "vCPU_hours": 0.018, "longest_run": "Our DFT code, BLYP relaxation (10 atoms, 108 k-points, 6 steps): 6 s on 4 vCPUs (AMD EPYC)"}, {"method": "PBE", "program": "our DFT code", "values": {"volume": 11.03, "a": 5.403, "c": 13.087}, "vCPU_hours": 0.014, "longest_run": "Our DFT code, PBE relaxation (10 atoms, 108 k-points, 6 steps): 5 s on 4 vCPUs (AMD EPYC)"}, {"method": "PBEsol", "program": "our DFT code", "values": {"volume": 10.68, "a": 5.345, "c": 12.944}, "vCPU_hours": 0.013, "longest_run": "Our DFT code, PBEsol relaxation (10 atoms, 108 k-points, 5 steps): 4 s on 4 vCPUs (AMD EPYC)"}, {"method": "revPBE", "program": "our DFT code", "values": {"volume": 11.23, "a": 5.436, "c": 13.167}, "vCPU_hours": 0.018, "longest_run": "Our DFT code, revPBE relaxation (10 atoms, 108 k-points, 6 steps): 6 s on 4 vCPUs (AMD EPYC)"}, {"method": "RPBE", "program": "our DFT code", "values": {"volume": 11.31, "a": 5.448, "c": 13.197}, "vCPU_hours": 0.017, "longest_run": "Our DFT code, RPBE relaxation (10 atoms, 108 k-points, 6 steps): 5 s on 4 vCPUs (AMD EPYC)"}, {"method": "PBEsol, at 300 K with vibrations, on the crystal relaxed again in that", "program": "Our DFT code; the learned potential PET-OMat", "relaxed_again_from": "r²SCAN", "calculation": "quasi-harmonic phonons", "notes": ["Learned potentials only chose its wavevectors and screened its stability."], "values": {"volume": 10.81}, "details": {"volume": "and 10.67 without them"}, "vCPU_hours": 0.3, "longest_run": "Our DFT code, PBEsol single point (20 atoms, 48 k-points): 14 s on 4 vCPUs (AMD EPYC)"}], "GGAs with dispersion forces": [{"method": "BEEF-vdW", "program": "VASP 6.6.1", "values": {"volume": 11.07, "a": 5.407, "c": 13.115}}, {"method": "optB86b-vdW", "program": "VASP 6.6.1", "values": {"volume": 10.8, "a": 5.365, "c": 12.998}}, {"method": "optB88-vdW", "program": "VASP 6.6.1", "values": {"volume": 10.9, "a": 5.381, "c": 13.04}}, {"method": "PBE+D3", "program": "our DFT code", "values": {"volume": 10.8, "a": 5.365, "c": 12.997}, "vCPU_hours": 0.018, "longest_run": "Our DFT code, PBE+D3 relaxation (10 atoms, 108 k-points, 6 steps): 5 s on 4 vCPUs (AMD EPYC)"}, {"method": "rev-vdW-DF2", "program": "VASP 6.6.1", "values": {"volume": 10.81, "a": 5.368, "c": 13.002}}, {"method": "revPBE+D3", "program": "our DFT code", "values": {"volume": 10.79, "a": 5.363, "c": 12.992}, "vCPU_hours": 0.018, "longest_run": "Our DFT code, revPBE+D3 relaxation (10 atoms, 108 k-points, 6 steps): 5 s on 4 vCPUs (AMD EPYC)"}, {"method": "rVV10", "program": "VASP 6.6.1", "values": {"volume": 11.14, "a": 5.42, "c": 13.132}}, {"method": "vdW-DF-cx", "program": "VASP 6.6.1", "values": {"volume": 10.72, "a": 5.352, "c": 12.962}}, {"method": "vdW-DF2", "program": "VASP 6.6.1", "values": {"volume": 11.5, "a": 5.478, "c": 13.28}}, {"method": "vdW-DF3-opt2", "program": "VASP 6.6.1", "values": {"volume": 10.77, "a": 5.36, "c": 12.984}}], "meta-GGAs": [{"method": "LAK", "program": "VASP 6.6.1", "values": {"volume": 10.95, "a": 5.383, "c": 13.093}}, {"method": "MS2", "program": "VASP 6.6.1", "values": {"volume": 10.62, "a": 5.334, "c": 12.937}}, {"method": "revTPSS", "program": "VASP 6.6.1", "values": {"volume": 10.75, "a": 5.354, "c": 12.991}}, {"method": "r²SCAN", "program": "our DFT code", "values": {"volume": 10.75, "a": 5.353, "c": 12.996}, "vCPU_hours": 0.032, "longest_run": "Our DFT code, r²SCAN relaxation (10 atoms, 108 k-points, 6 steps): 9 s on 4 vCPUs (AMD EPYC)"}, {"method": "r²SCAN", "program": "VASP 6.6.1", "values": {"volume": 10.72, "a": 5.348, "c": 12.984}}, {"method": "r²SCAN+D3", "program": "our DFT code", "values": {"volume": 10.65, "a": 5.336, "c": 12.957}, "vCPU_hours": 0.026, "longest_run": "Our DFT code, r²SCAN+D3 relaxation (10 atoms, 108 k-points, 6 steps): 8 s on 4 vCPUs (AMD EPYC)"}, {"method": "r²SCAN+D4", "program": "our DFT code", "values": {"volume": 10.68, "a": 5.341, "c": 12.967}, "vCPU_hours": 0.027, "longest_run": "Our DFT code, r²SCAN+D4 relaxation (10 atoms, 108 k-points, 6 steps): 8 s on 4 vCPUs (AMD EPYC)"}, {"method": "r²SCAN+rVV10", "program": "our DFT code", "values": {"volume": 10.67, "a": 5.339, "c": 12.963}, "vCPU_hours": 0.047, "longest_run": "Our DFT code, r²SCAN+rVV10 relaxation (10 atoms, 108 k-points, 6 steps): 13 s on 4 vCPUs (AMD EPYC)"}, {"method": "SCAN", "program": "VASP 6.6.1", "values": {"volume": 10.67, "a": 5.34, "c": 12.959}}, {"method": "r²SCAN, at 300 K with vibrations", "program": "Our DFT code; the learned potential PET-OMat", "structure_from": "r²SCAN", "calculation": "quasi-harmonic phonons", "notes": ["Learned potentials only chose its wavevectors and screened its stability."], "values": {"volume": 10.88}, "details": {"volume": "and 10.75 without them"}, "vCPU_hours": 0.59, "longest_run": "Our DFT code, r²SCAN single point (20 atoms, 48 k-points): 33 s on 4 vCPUs (AMD EPYC)"}], "hybrid functionals": [{"method": "B3LYP", "program": "our DFT code", "values": {"volume": 10.99, "a": 5.396, "c": 13.082}, "vCPU_hours": 0.18, "longest_run": "Our DFT code, B3LYP relaxation (10 atoms, 3×3×3 k-mesh, 6 steps): 22 s on 16 vCPUs (AMD EPYC)"}, {"method": "HSE06", "program": "our DFT code", "values": {"volume": 10.69, "a": 5.346, "c": 12.962}, "vCPU_hours": 0.22, "longest_run": "Our DFT code, HSE06 relaxation (10 atoms, 3×3×3 k-mesh, 6 steps): 27 s on 16 vCPUs (AMD EPYC)"}, {"method": "HSE06+D3", "program": "our DFT code", "values": {"volume": 10.41, "a": 5.297, "c": 12.852}, "vCPU_hours": 0.22, "longest_run": "Our DFT code, HSE06+D3 relaxation (10 atoms, 3×3×3 k-mesh, 6 steps): 33 s on 16 vCPUs (AMD EPYC)"}, {"method": "HSEsol", "program": "our DFT code", "values": {"volume": 10.47, "a": 5.308, "c": 12.87}, "vCPU_hours": 0.2, "longest_run": "Our DFT code, HSEsol relaxation (10 atoms, 3×3×3 k-mesh, 6 steps): 28 s on 16 vCPUs (AMD EPYC)"}, {"method": "PBE0", "program": "our DFT code", "values": {"volume": 10.69, "a": 5.345, "c": 12.964}, "vCPU_hours": 0.16, "longest_run": "Our DFT code, PBE0 relaxation (10 atoms, 3×3×3 k-mesh, 5 steps): 19 s on 16 vCPUs (AMD EPYC)"}, {"method": "r²SCAN0", "program": "our DFT code", "values": {"volume": 10.56, "a": 5.321, "c": 12.925}, "vCPU_hours": 0.18, "longest_run": "Our DFT code, r²SCAN0 relaxation (10 atoms, 3×3×3 k-mesh, 6 steps): 25 s on 16 vCPUs (AMD EPYC)"}, {"method": "r²SCANh", "program": "our DFT code", "values": {"volume": 10.68, "a": 5.341, "c": 12.967}, "vCPU_hours": 0.15, "longest_run": "Our DFT code, r²SCANh relaxation (10 atoms, 3×3×3 k-mesh, 5 steps): 20 s on 16 vCPUs (AMD EPYC)"}]}, "without_a_value": [{"methods": ["OFR2 in VASP"], "why": "Our set-up doesn't run it."}, {"methods": ["AFQMC on the volume, on r²SCAN in our DFT code"], "why": "Our set-up doesn't run it: AFQMC isn't set up for Pr, for want of an atomic dataset with which its Hartree–Fock and RPA parts are known to be sound."}]}